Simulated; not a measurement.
{"formula": "YZr2Ga4", "space_group": "I4/mmm", "property": "plasma frequency and Fermi velocity", "method": {"name": "r²SCAN", "program": "The DFT code and BoltzTraP2 26.3.1", "known_error": "In our tests on 28 metals, its plasma frequencies missed the measured ones by 13% in the median and were mostly too high, most of all in the magnets Fe and FeSn, at 1.7 and 2.6 times the measured."}, "notes": ["BoltzTraP2 interpolated the bands from 150 irreducible k-points. The sums over the Fermi surface are at 300 K, without spin–orbit coupling. The plasma frequency is Drude's, unscreened. All electrons are taken to have one mean free path λ, which isn't calculated. Correlations that make electrons heavier are left out."], "structure": {"cell": {"a": 6.846, "c": 5.941}, "sites": [["Y", "2a", 0, 0, 0], ["Zr", "4d", 0, 0.5, 0.25], ["Ga", "8h", 0.308, 0.308, 0]], "relaxed_in": "r²SCAN", "starting_structure": "a calculated one from the Alexandria database"}, "values": {"plasma_frequency_eV": 3.86, "rms_fermi_velocity_1e5_m_per_s": 4.04, "resistivity_times_mean_free_path_1e-16_ohm_m2": 14.3, "lowest_plasma_frequency_eV": 3.24, "highest_plasma_frequency_eV": 4.87, "resistivity_times_mean_free_path_along_best_axis_1e-16_ohm_m2": 9.28, "resistivity_times_mean_free_path_along_worst_axis_1e-16_ohm_m2": 19.6}, "ground_state": {"method": "r²SCAN", "program": "dft", "energy_above_hull_meV_per_atom": 123, "magnetic_order": "none"}, "notes_on_the_results": {"notes": ["The plasma frequency is 3.24 eV in the ab plane and 4.87 along c, with a root mean square of 3.86. On their own k-mesh, these sums have 0.70 states per eV and atom at the Fermi level.", "The resistivity times λ is 19.6 × 10⁻¹⁶ Ω m² in the ab plane and 9.28 along c, with a harmonic mean of 14.3."]}, "run_times": {"this_property": ["r²SCAN single point with band energies, 2 runs (7 atoms, 7×7×7 k-mesh): 15 s (bands at 59 k-points) and 23 s (bands at 150 k-points) on 4 vCPUs (Intel Xeon).", "r²SCAN single point with band energies (7 atoms, 7×7×7 k-mesh, bands at 320 k-points): 9 s on 16 vCPUs (AMD EPYC).", "BoltzTraP2, band interpolation and Boltzmann transport, 2 runs (7 atoms): 4 s (4 bands, 59 irreducible k-points) and 5 s (5 bands, 150 irreducible k-points) on 4 vCPUs (AMD EPYC).", "Together these used 5.5 vCPU-minutes."]}}